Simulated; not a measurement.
{"formula": "C20H24CuN2O4", "space_group": "P-1", "property": "relaxed structure and formation energy", "method": {"name": "r²SCAN+rVV10", "program": "dft", "known_error": "On molecular and organic crystals with hydrogen in our tests, none with a Hubbard U, it put 14 formation energies 0.1 eV per atom below their measured enthalpies, and made volumes 5% too small, on average. Its competing phases and elements may have used any of our builds. Put on one zero, their energies agreed within 0.13 meV per atom in nine of ten, but about one magnetic run in fifty ended in another state."}, "notes": ["The hull is built from a list of measured and predicted phases of these elements, in the same method. Most of those were relaxed by a learned potential and then loosely by DFT, which in a few left the potential's cell as it was.", "In our tests the cohesive energies of 22 transition metals missed by 0.4 eV per atom on average, and a compound carries its elements' errors in proportion.", "The formation energy leaves out zero-point energy, which matters with so much hydrogen.", "The cohesive energy is relative to free atoms, and not to free molecules.", "An organic compound can lie far above the hull and still keep, since its bonds change only over high barriers.", "The groups are judged by their atoms' distances, and leave out bonds to metals.", "A label such as H1 counts that element's sites, in the structure's order.", "The formation energy is relative to N₂ molecules, H₂ molecules, fcc Cu, graphite and O₂ molecules.", "Our list of phases has no other structure of this formula, so none was compared.", "r²SCAN binds monovalent Cu in oxides too weakly against divalent Cu and the metal, by about 0.1 eV for each Cu atom in our test against measurement. So it makes Cu₂O unstable against CuO and Cu, though the real one is stable.", "Without a U, the gap in r²SCAN+rVV10 of a compound with moments on an open d shell can be several times too narrow.", "r²SCAN+rVV10 can choose the wrong magnetic order, or give one to a crystal that really has none."], "caution": "Some of these results are doubtful; see the notes after them.", "structure": {"cell": {"a": 5.508, "b": 7.801, "c": 11.08, "alpha": 67.68, "beta": 90.42, "gamma": 77.27}, "sites": [["N", "2i", 0.0342, 0.1545, 0.0983], ["H", "2i", 0.0398, 0.124, 0.5132], ["H", "2i", 0.0539, 0.362, 0.4691], ["H", "2i", 0.1019, 0.7628, 0.3156], ["H", "2i", 0.1441, 0.5032, 0.2483], ["H", "2i", 0.2452, 0.9035, 0.7818], ["H", "2i", 0.3379, 0.5239, 0.6794], ["H", "2i", 0.3268, 0.5696, 0.4272], ["H", "2i", 0.3313, 0.9888, 0.3578], ["H", "2i", 0.3696, 0.7595, 0.633], ["H", "2i", 0.4028, 0.4513, 0.0799], ["H", "2i", 0.4341, 0.2111, 0.5437], ["H", "2i", 0.5118, 0.8396, 0.2877], ["Cu", "1a", 0, 0, 0], ["C", "2i", 0.0736, 0.6965, 0.7504], ["C", "2i", 0.076, 0.7303, 0.5156], ["C", "2i", 0.1048, 0.821, 0.8089], ["C", "2i", 0.1138, 0.4017, 0.2081], ["C", "2i", 0.2141, 0.249, 0.0587], ["C", "2i", 0.2302, 0.7189, 0.4038], ["C", "2i", 0.2325, 0.6733, 0.6459], ["C", "2i", 0.2606, 0.3729, 0.1132], ["C", "2i", 0.3446, 0.2171, 0.9473], ["C", "2i", 0.4209, 0.8406, 0.3747], ["O", "2i", 0.2496, 0.1169, 0.8991], ["O", "2i", 0.477, 0.7131, 0.0927]], "relaxed_in": "r²SCAN+rVV10", "before_relaxation": {"source": "a measured one from the Crystallography Open Database", "space_group": "P-1", "cell": {"a": 5.505, "b": 8.068, "c": 11.301, "alpha": 70.34, "beta": 89.4, "gamma": 78.71}, "sites": [["N", "2i", 0.0302, 0.1562, 0.0972], ["H", "2i", 0.0079, 0.1457, 0.4962], ["H", "2i", 0.0409, 0.3434, 0.4677], ["H", "2i", 0.1149, 0.7514, 0.3373], ["H", "2i", 0.1342, 0.4861, 0.2395], ["H", "2i", 0.228, 0.8856, 0.7809], ["H", "2i", 0.3147, 0.5482, 0.668], ["H", "2i", 0.3188, 0.5985, 0.4273], ["H", "2i", 0.3282, 0.9657, 0.3641], ["H", "2i", 0.3602, 0.7439, 0.636], ["H", "2i", 0.3761, 0.4382, 0.0804], ["H", "2i", 0.4608, 0.1931, 0.5569], ["H", "2i", 0.488, 0.8402, 0.2999], ["Cu", "1a", 0, 0, 0], ["C", "2i", 0.0768, 0.6955, 0.7528], ["C", "2i", 0.0814, 0.7314, 0.5221], ["C", "2i", 0.107, 0.8178, 0.809], ["C", "2i", 0.1075, 0.4019, 0.2042], ["C", "2i", 0.2087, 0.2509, 0.0571], ["C", "2i", 0.2294, 0.7213, 0.4096], ["C", "2i", 0.2327, 0.6733, 0.6462], ["C", "2i", 0.2515, 0.374, 0.1089], ["C", "2i", 0.342, 0.2152, 0.947], ["C", "2i", 0.413, 0.8448, 0.3761], ["O", "2i", 0.252, 0.1114, 0.9022], ["O", "2i", 0.4808, 0.7152, 0.0923]]}}, "values": {"formation_energy_eV_per_atom": -0.238, "energy_above_hull_meV_per_atom": 136, "cohesive_energy_eV_per_atom": 4.85, "band_gap_eV": 1.77, "gap_is_direct": false, "least_direct_gap_eV": 2.28, "density_g_per_cm3": 1.63, "volume_Å3_per_atom": 8.38, "magnetic_order": "ferromagnetic", "kind_of_order_is_decided_in_this_method": false, "net_moment_μB_per_formula_unit": 1.0, "covalent_groups_of_non_metals_per_formula_unit": {"C10H12NO2": 2}, "dimensions_of_bonding": 0, "is_polar": false, "nearest_neighbours_Å": {"H–C": 1.08, "C–O": 1.23, "N–C": 1.33, "C–C": 1.38, "N–Cu": 1.94}, "neighbours": {"N": "2 C at 1.33 and 1.34 Å (120° apart) and 1 Cu at 1.94 Å", "H1, H2, H3, H4, H5, H6, H7, H8, H9, H10, H11 and H12": "1 C at 1.08 to 1.10 Å", "Cu": "2 N at 1.94 Å and 2 O at 1.94 Å [CuN₂O₂ square, angles 84 to 96°]", "C1": "3 C (1 at 1.39, 1 at 1.40 and 1 at 1.50 Å)", "C2, C6 and C7": "2 H at 1.09 to 1.10 Å (106 to 107° apart) and 2 C at 1.50 to 1.53 Å (C–C–C 112 to 114°)", "C3": "1 H at 1.09 Å, 1 N at 1.33 Å and 1 C at 1.39 Å (N–C–C 122°)", "C4 and C8": "1 H at 1.08 to 1.09 Å and 2 C at 1.38 to 1.40 Å (C–C–C 119 to 120°)", "C5": "1 N at 1.34 Å and 2 C at 1.38 and 1.51 Å", "C9": "2 O at 1.23 and 1.29 Å (125° apart) and 1 C at 1.51 Å", "C10": "3 H at 1.09 Å and 1 C at 1.52 Å", "O1": "1 C at 1.29 Å and 1 Cu at 1.94 Å (C–O–Cu 114°)", "O2": "1 C at 1.23 Å"}, "lowest_mixture_of_other_formulas": [{"formula": "C", "share_of_atoms": 0.343}, {"formula": "NH3·H2O", "space_group": "Pbca", "share_of_atoms": 0.275, "formation_energy_eV_per_atom": -0.675}, {"formula": "CH4", "space_group": "I-43m", "share_of_atoms": 0.245, "formation_energy_eV_per_atom": -0.258, "structure_is_from": "the Materials Project"}, {"formula": "H2O", "space_group": "R-3", "share_of_atoms": 0.118, "formation_energy_eV_per_atom": -1.067, "structure_is_from": "the Materials Project"}, {"formula": "Cu", "share_of_atoms": 0.02}], "energy_above_that_mixture_meV_per_atom": 136}, "measured": ["Measured at an unlisted temperature: a = 5.505 Å, b = 8.068 Å, c = 11.301 Å, α = 70.34°, β = 89.40° and γ = 78.71° (Acta Crystallographica E, 2007; COD 2214013). The relaxed volume is 7.6% smaller. In the measured cell, the relaxed fractional coordinates put every atom but H within 0.09 Å of its measured place, and every H within 0.26 Å. A measured place of H is often rough, above all where it was found with X-rays, which hardly see H and put it too near the atom that it is bonded to."], "notes_on_the_results": {"notes": ["DFT reaches this structure both by itself and after a learned potential has taken the relaxation's first steps. No distortion of lower symmetry was looked for, except any that an order of spins or orbitals brings, so the crystal may be unstable against one.", "Another state ties with parallel spins, which are shown by convention.", "The lowest orders that were compared lie within 1 meV per magnetic atom of each other, so in this method the crystal would order only below about 10 K, if at all, unless other pairs of spins couple more strongly.", "Its volume ends 8% smaller than in the measured structure from which it began. The calculation leaves out thermal and zero-point expansion.", "The strongest bonds, judged by their lengths, form separate CuC₂₀O₄N₂H₂₄ groups, and the shortest contact between those is H–H at 2.05 Å. Between atoms other than H it is Cu–O at 2.93 Å.", "The magnetic order is undecided, since the lowest states are too close to rank with confidence.", "The gap depends on the order: in r²SCAN+rVV10 and on the same k-points, another state, with opposed spins and no net moment, has a gap that is 0.08 eV wider.", "The band gap runs from the top of the valence bands at the zone-boundary point k = (0.5, 0.5, 0.5) in the majority spin to the bottom of the conduction bands at the zone-boundary point k = (0, 0.5, 0.5) in the other. The least direct gap within one spin lies at a point near k = (−0.4, 0.13, 0.55). Here k is in the reciprocal axes of the conventional cell."]}, "run_times": {"relaxation_and_ground_state": ["The learned potential PET-MAD, first guess at the structure, which DFT may not use (51 atoms): 41 s on 4 vCPUs (AMD EPYC).", "r²SCAN+rVV10 single point, 24 runs: from 5 s (51 atoms, 18 k-points, light settings) to 26 s (51 atoms, 24 k-points, spin-polarised) on 16 vCPUs, summing to 6.2 min.", "r²SCAN+rVV10 relaxation, 9 runs (spin-polarised): from 13 s (51 atoms, 24 k-points, 2 steps) to 2.2 min (102 atoms, 12 k-points, 14 steps) on 16 vCPUs, summing to 6.7 min.", "r²SCAN+rVV10 single point with band energies, 2 runs (51 atoms, 108 k-points, spin-polarised): 43 s (bands at 76 k-points) and 59 s (bands at 116 k-points) on 16 vCPUs (AMD EPYC).", "Together these used 3.9 vCPU-hours."]}}